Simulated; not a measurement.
{"formula": "Y6RuBr10", "space_group": "P-1", "property": "Bader charges", "method": {"name": "r²SCAN+rVV10, with Bader's analysis of the density", "program": "our DFT code", "known_error": "In our tests on over 100 crystals, our DFT code's and VASP's mean charges of an element differed by 0.01 e in the median, and by about 0.3 e at most, in perchlorates, where our DFT code's match a calculation with all the electrons."}, "notes": ["Sites are numbered by element in the order of the structure's list, and are given only where an element's atoms differ by 0.05 e or more.", "A Bader charge is not an oxidation state: in a salt it's usually smaller, and in an alloy it also counts how the atoms share the space.", "Our own script averages the atoms' charges, and gives any maximum of the density on a bond between two like atoms of a non-metal or metalloid to those atoms.", "The remaining notes are on the crystal's structure and ground state.", "r²SCAN+rVV10 can choose the wrong magnetic order, or give one to a crystal that really has none."], "caution": "The crystal's structure or ground state is in some doubt; see the notes after the results.", "values": {"mean_charges_e": {"Y": 1.77, "Ru": -2.94, "Br": -0.77}, "charges_of_unlike_sites_e": {"Y1": 1.76, "Y2": 1.72, "Y3": 1.82, "Br1": -0.77, "Br2": -0.76, "Br3": -0.77, "Br4": -0.73, "Br5": -0.8}, "mean_basin_volumes_Å3": {"Y": 16.3, "Ru": 36.2, "Br": 38.4}}, "structure": {"cell": {"a": 7.266, "b": 9.012, "c": 9.009, "alpha": 108.52, "beta": 97.18, "gamma": 106.27}, "sites": [["Y", "2i", 0.026, 0.6997, 0.9063], ["Y", "2i", 0.1221, 0.043, 0.7516], ["Y", "2i", 0.3772, 0.144, 0.1865], ["Ru", "1a", 0, 0, 0], ["Br", "2i", 0.0899, 0.3716, 0.8202], ["Br", "2i", 0.1977, 0.7297, 0.6376], ["Br", "2i", 0.2658, 0.0871, 0.4651], ["Br", "2i", 0.3671, 0.4677, 0.2792], ["Br", "2i", 0.4505, 0.8168, 0.0886]], "relaxed_in": "r²SCAN+rVV10", "starting_structure": "a calculated one from the Open Quantum Materials Database"}, "ground_state": {"method": "r²SCAN+rVV10", "program": "our DFT code", "energy_above_hull_meV_per_atom": 4, "magnetic_order": "antiferromagnetic"}, "notes_on_the_results": {"notes": ["The remaining notes are on the crystal's structure and ground state.", "In r²SCAN+rVV10, a gap as narrow as this crystal's is often half the real one, or less."]}, "run_times": {"this_property": ["Our DFT code, r²SCAN+rVV10 single point with Bader charges (34 atoms, 48 k-points, spin-polarised): 5.2 min on 16 vCPUs (Intel Xeon)."]}}